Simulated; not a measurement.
{"case": "O as an interstitial at the interface of C49-TiSi₂(131) on Si(111)", "method": "The results below are calculated by density functional theory, and not measured. Each follows the name of its functional. The learned potential PET-MAD relaxed 344 starting structures. From its lowest, the roomiest holes and displacements of the best, r²SCAN in our DFT code (PAW, 500 eV, Gaussian smearing of 0.1 eV) relaxed 34 to 0.02 eV/Å on a shifted 3×2 k-mesh, and gave the listed sites' values on 6×4. The slab has a dipole correction. Its two ends are held, at the distance that PET-MAD's relaxation or else the clean cell gave, unless r²SCAN's stress across it was over 0.3 GPa and so reset that. HSE06, also in our DFT code, ran on the whole cell at r²SCAN's structures. Its value is its difference from r²SCAN on 4×3, added to r²SCAN's. Taking that on 3×2 instead moves the energies and shifts that are given by up to 0.01 eV. For 4 of HSE06's sites our DFT code warned that a state with a gap or unpaired electrons might lie lower, which wasn't pursued. Band edges are the bulk crystal's in the same functional, placed in the cell by the potential at its atoms. For the lower density, only each region's lowest site, and any undistorted rival of a distorted one, were relaxed again by r²SCAN in a wider cell, with spin where they had it and values on 3×3. The meshes leave a change of under about 0.03 eV between the densities unresolved. A site has spin only where a moment is given. Nothing has spin–orbit coupling.", "check_against_measurements": "This method failed its check against measurements: r²SCAN missed 14 segregation and partition energies at silicides and germanides by 0.46 eV (root mean square), against 0.28 eV for guessing zero, though nearly all of those rest on one study each and about half weren't at equilibrium. Its shifts at the lowest site missed 22 measured changes in the effective barrier, mostly at unknown densities of dopant, by 0.26 eV, against 0.29 eV for guessing no change, and had the right sign for only 11 of the 15 that were 0.1 eV or more. No measurement tested the segregation energy from the semiconductor's interior, which site is lowest, the barriers themselves, or any value in HSE06 or at the lower density.", "numerical_checks": "In 24 cases at contacts, r²SCAN single points in VASP came within 0.08 eV of our DFT code's for one segregation energy each and any shift, and a finer k-mesh moved those by up to 0.04 eV. A longer search found no lower site for that energy but for a form of Se in Si that only a dense sheet can take. A slab thinner by a fifth moved four dopants' energies at one contact by up to 0.07 eV from the semiconductor's interior and 0.13 eV from the metal's.", "limits": "This is one ordered interface at 0 K, with one dopant atom in each cell. It has no steps, dislocations, vacancies, clusters or second phases, which can dominate a real sample, and nothing tests whether so much of the dopant would dissolve.", "interface": "Calculated figures here are r²SCAN's, unless another method is named. C49-TiSi₂ (space group Cmcm, with a = 3.53, b = 13.52 and c = 3.57 Å before straining) is laid with its (131) face on Si(111), and its [1 −1 2] direction along the semiconductor's [1 0 −1]. The semiconductor has r²SCAN's own lattice, and the contact is strained to fit it, by −1.8% along that direction and +1.1% across it, with a shear strain of 1.5%. This orientation was picked because it fits a small cell, and needn't be the one in which a real film grows. The Si ends in a plane of 6 Si. The next plane has 8 Si and 4 Ti, and the one over it 8 Si and 4 Ti. The bonds from the semiconductor to the contact, up to 1.2 times the sum of the covalent radii, are 4 Si–Ti of 2.55 to 3.00 Å and 4 Si–Si of 2.40 to 2.53 Å. The slab has 29 Å of the semiconductor under 16 Å of the contact. The contact's far face is held on the strained crystal's sites, and is bare. Hydrogen closes every bond of the semiconductor's far face. The learned potential PET-MAD searched over where each crystal ends and how the two lie, with single atoms of Ti and Si added or removed, and r²SCAN relaxed 10 of its lowest structures. The lowest of those was taken. Short anneals with that potential then found no lower arrangement of the same atoms. The search may have missed a lower structure, and kept only abrupt ones, so any mixing or further reaction of the two crystals is left out. The structure wasn't compared with a measured one.", "definitions": "The segregation energy is that of the cell with O on the lowest site found at the interface, less that with it on the lowest found in one side's interior, both as an interstitial. It is negative where the dopant prefers the interface, which reaches from about 3.2 Å under the boundary to 4.5 Å over it. The boundary is the height at which Si, below, meets C49-TiSi₂. The energies in sites count from that lowest site at the interface. Every cell is neutral and has one dopant, so in an interior too the dopants form a sheet. Its carriers can pass to the other side, 1 to 2 nm away, so that reference isn't a bulk crystal's at a set Fermi level. The shift is the doped cell's barrier for electrons less the clean cell's, from the electrostatic potential at the deep atoms of each side, so that it includes any band bending in the first 1 to 2 nm. The barrier for holes changes by as much the other way. A barrier lies between the Fermi level and a band edge of bulk Si, and is negative where the Fermi level is in that band. O was also tried in place of Si or Ti, with DFT only where the potential put that near the lowest. Sites that replace different atoms are compared at the chemical potentials that the crystals Si and TiSi₂ set.", "warnings": ["Some of these results are doubtful; see the notes after them."], "dopant_density_in_1e14_per_cm2": 1.3, "segregation_energy_eV": {"from the interior of Si": {"r2SCAN": -0.67, "HSE06": -0.7}, "from the interior of C49-TiSi₂": {"r2SCAN": -2.63, "HSE06": -2.76}}, "electron_barrier_shift_eV": {"r2SCAN": -0.04, "HSE06": -0.06}, "lowest_site_at_the_interface": {"relaxed_in": "r2SCAN", "place": "the interface", "sort": "as an interstitial", "height_over_the_boundary_A": -1.0, "neighbours": "2 Si at 1.68 to 1.70 Å and 1 Ti at 2.13 Å"}, "partition_energy_eV": {"inside C49-TiSi₂ less inside Si": {"r2SCAN": 1.97, "HSE06": 2.06}}, "barriers_eV": {"r2SCAN": {"clean": {"for electrons": 0.68, "for holes": 0.1}, "doped": {"for electrons": 0.64, "for holes": 0.14}}, "HSE06": {"clean": {"for electrons": 0.89, "for holes": 0.26}, "doped": {"for electrons": 0.83, "for holes": 0.32}}}, "at_a_lower_density_in_r2SCAN": {"dopant_density_in_1e14_per_cm2": 0.65, "segregation_energy_eV": {"from the interior of Si": -0.71, "from the interior of C49-TiSi₂": -2.66}, "electron_barrier_shift_eV": -0.01, "neighbours_at_the_interface": "2 Si at 1.69 to 1.70 Å and 1 Ti at 2.13 Å"}, "over_all_sorts_of_site_in_r2SCAN": {"lowest_sort": {"at the interface": "as an interstitial", "inside Si": "as an interstitial", "inside C49-TiSi₂": "in place of Si"}, "segregation_energy_eV": {"from the interior of Si": -0.67, "from the interior of C49-TiSi₂": -2.44}, "electron_barrier_shift_eV": -0.04}, "sites": [{"relaxed_in": "r2SCAN", "place": "the interior of Si", "sort": "as an interstitial", "height_over_the_boundary_A": -15.8, "neighbours": "2 Si at 1.61 Å", "counts_as_the_interface": false, "energy_eV": {"r2SCAN": 0.67, "HSE06": 0.7}}, {"relaxed_in": "r2SCAN", "place": "the interface", "sort": "as an interstitial", "height_over_the_boundary_A": -3.0, "neighbours": "2 Si at 1.64 Å", "counts_as_the_interface": true, "energy_eV": {"r2SCAN": 0.21}, "electron_barrier_shift_eV": {"r2SCAN": 0.03}}, {"relaxed_in": "r2SCAN", "place": "the interface", "sort": "as an interstitial", "height_over_the_boundary_A": -2.8, "neighbours": "2 Si at 1.65 to 1.68 Å", "largest_move_of_another_atom_A": 0.8, "counts_as_the_interface": true, "energy_eV": {"r2SCAN": 0.03, "HSE06": 0.02}, "electron_barrier_shift_eV": {"r2SCAN": -0.12, "HSE06": -0.17}}, {"relaxed_in": "r2SCAN", "place": "the interface", "sort": "as an interstitial", "height_over_the_boundary_A": -1.0, "neighbours": "2 Si at 1.68 to 1.70 Å and 1 Ti at 2.13 Å", "counts_as_the_interface": true, "energy_eV": {"r2SCAN": 0.0, "HSE06": 0.0}, "electron_barrier_shift_eV": {"r2SCAN": -0.04, "HSE06": -0.06}}, {"relaxed_in": "r2SCAN", "place": "the interface", "sort": "as an interstitial", "height_over_the_boundary_A": -1.0, "neighbours": "2 Si at 1.68 to 1.70 Å and 1 Ti at 2.32 Å", "counts_as_the_interface": true, "energy_eV": {"r2SCAN": 0.21}, "electron_barrier_shift_eV": {"r2SCAN": -0.08}}, {"relaxed_in": "r2SCAN", "place": "the interior of C49-TiSi₂", "sort": "in place of Si", "height_over_the_boundary_A": 9.4, "neighbours": "1 Si at 1.72 Å and 3 Ti at 2.03 to 2.41 Å", "replaces_atom": 172, "moved_off_that_site_A": 0.9, "counts_as_the_interface": false, "energy_eV": {"r2SCAN": 2.45}}, {"relaxed_in": "r2SCAN", "place": "the interior of C49-TiSi₂", "sort": "as an interstitial", "height_over_the_boundary_A": 10.5, "neighbours": "2 Si at 1.69 to 1.76 Å and 2 Ti at 2.09 to 2.11 Å", "counts_as_the_interface": false, "energy_eV": {"r2SCAN": 2.63, "HSE06": 2.76}}, {"relaxed_in": "r2SCAN", "place": "the interior of C49-TiSi₂", "sort": "in place of Si", "height_over_the_boundary_A": 10.7, "neighbours": "1 Si at 1.72 Å and 3 Ti at 2.05 to 2.43 Å", "replaces_atom": 201, "moved_off_that_site_A": 0.9, "counts_as_the_interface": false, "energy_eV": {"r2SCAN": 2.44}}], "change_in_an_electrons_potential_energy": {"about": "In r²SCAN, with the dopant on that lowest site: the median over the other atoms in slices of 4 Å, against the deep atoms of Si.", "height_over_the_boundary_A": [-30, -26, -21, -17, -14, -10, -6, -2, 2, 7, 10, 13, 17], "eV": [0.0, 0.0, 0.0, 0.0, 0.0, -0.01, -0.02, 0.04, 0.01, 0.04, 0.04, 0.04, 0.04]}, "structures": {"about": "Cartesian positions in Å, both relaxed in r²SCAN. The doped one has the lowest site at the interface, and began from PET-MAD's relaxed structure. Atoms count from 1.", "cell": [[-7.6993, 0.0, 0.0], [1.9248, -10.0016, 0.0], [0.0, 0.0, 61.5552]], "boundary_z": 38.29, "held_atoms": [1, 2, 8, 9, 15, 16, 22, 23, 29, 30, 36, 37, 43, 44, 45, 46, 47, 48, 187, 188, 189, 190, 191, 192, 217, 218, 219, 220, 221, 222], "clean": ["Si -0.001 -6.665 7.995", "Si -5.775 -5.553 8.755", "Si -5.774 -5.554 11.109", "Si -3.849 -4.443 11.895", "Si -3.848 -4.443 14.252", "Si -1.923 -3.332 15.037", "Si -1.922 -3.332 17.394", "Si -1.926 -3.331 7.995", "Si -0.001 -2.219 8.755", "Si 0.000 -2.220 11.109", "Si -5.774 -1.109 11.895", "Si -5.773 -1.109 14.251", "Si -1.923 -10.000 15.037", "Si -1.922 -10.000 17.394", "Si -3.851 -6.665 7.995", "Si -1.926 -5.553 8.755", "Si -1.924 -5.554 11.109", "Si 0.000 -4.443 11.895", "Si 0.002 -4.443 14.251", "Si -5.773 -3.332 15.037", "Si -5.772 -3.332 17.393", "Si -5.775 -3.331 7.995", "Si -3.851 -2.219 8.755", "Si -3.849 -2.220 11.109", "Si -1.924 -1.109 11.896", "Si -1.923 -1.109 14.252", "Si 1.927 -10.000 15.038", "Si 1.928 -10.000 17.395", "Si 1.924 -9.998 7.995", "Si -3.851 -8.887 8.755", "Si -3.849 -8.888 11.109", "Si -1.924 -7.777 11.895", "Si -1.923 -7.777 14.251", "Si 0.002 -6.666 15.036", "Si 0.003 -6.666 17.393", "Si -1.926 -9.999 7.995", "Si -0.001 -8.887 8.755", "Si 0.000 -8.888 11.109", "Si -5.774 -7.777 11.895", "Si -5.773 -7.777 14.251", "Si -3.848 -6.666 15.037", "Si -3.846 -6.667 17.394", "H -0.001 -6.665 6.500", "H -1.926 -3.330 6.500", "H -3.851 -6.664 6.500", "H -5.775 -3.331 6.500", "H 1.924 -9.999 6.500", "H -1.926 -9.999 6.500", "Si 0.003 -2.222 18.180", "Si 0.004 -2.222 20.537", "Si -5.770 -1.111 21.324", "Si -5.769 -1.111 23.682", "Si -1.919 -10.001 24.466", "Si -1.918 -10.001 26.824", "Si 0.006 -8.893 27.618", "Si 0.006 -8.895 29.979", "Si -5.766 -7.783 30.764", "Si 0.003 -8.889 18.179", "Si 0.004 -8.889 20.536", "Si -5.770 -7.778 21.322", "Si -5.769 -7.778 23.679", "Si -3.845 -6.667 24.466", "Si -3.845 -6.666 26.824", "Si -1.918 -5.554 27.604", "Si -1.917 -5.554 29.959", "Si 0.003 -4.439 30.752", "Si -3.847 -2.221 18.179", "Si -3.846 -2.222 20.535", "Si -1.921 -1.110 21.320", "Si -1.921 -1.111 23.676", "Si 1.928 -10.001 24.462", "Si 0.002 0.000 26.818", "Si -3.848 -8.892 27.601", "Si -3.850 -8.894 29.955", "Si -1.931 -7.778 30.735", "Si -3.846 -8.889 18.181", "Si -3.845 -8.889 20.538", "Si -1.920 -7.778 21.325", "Si -1.919 -7.777 23.683", "Si 0.008 -6.668 24.471", "Si 0.010 -6.669 26.831", "Si -5.766 -5.555 27.622", "Si -5.763 -5.555 29.986", "Si -3.830 -4.438 30.761", "Si -5.772 -5.556 18.177", "Si -5.770 -5.556 20.534", "Si -3.846 -4.445 21.318", "Si -3.845 -4.446 23.674", "Si -1.920 -3.335 24.456", "Si -1.918 -3.336 26.809", "Si 0.006 -2.226 27.592", "Si 0.007 -2.228 29.944", "Si -5.767 -1.122 30.720", "Si -1.921 -5.556 18.179", "Si -1.920 -5.556 20.536", "Si 0.005 -4.446 21.322", "Si 0.007 -4.447 23.679", "Si -5.767 -3.336 24.465", "Si -5.764 -3.336 26.822", "Si -3.837 -2.224 27.603", "Si -3.831 -2.224 29.959", "Si -1.905 -1.123 30.758", "Si -5.770 -7.788 33.127", "Si -3.854 -6.652 33.906", "Si -3.903 -6.689 36.279", "Si -1.950 -5.575 37.093", "Si 0.007 -4.444 33.115", "Si -5.755 -3.335 33.877", "Si -5.786 -3.346 36.238", "Si -3.890 -2.171 37.053", "Si -1.944 -7.780 33.085", "Si -0.020 -6.675 33.853", "Si -0.060 -6.722 36.193", "Si -5.875 -5.585 37.029", "Si -3.820 -4.435 33.125", "Si -1.897 -3.330 33.957", "Si -1.914 -3.309 36.369", "Si 0.056 -2.227 37.164", "Si -5.761 -1.123 33.068", "Si -3.840 -0.012 33.831", "Si -1.936 -9.962 36.165", "Si 0.005 -8.922 37.032", "Si -1.889 -1.117 33.121", "Si -7.656 -0.017 33.910", "Si -5.737 -10.000 36.276", "Si -3.818 -8.893 37.139", "Ti -4.142 -3.458 39.735", "Ti -1.058 -4.261 39.444", "Si -1.122 -6.907 39.541", "Si -4.159 -0.917 39.177", "Si -7.187 -0.156 39.555", "Si -5.681 -7.701 39.475", "Ti -3.443 -0.877 41.830", "Ti -0.305 -1.618 41.628", "Si -0.267 -4.184 41.858", "Si -1.468 -8.237 41.564", "Si -4.550 -7.464 41.687", "Si -5.000 -4.961 41.648", "Ti -0.816 -8.171 44.042", "Ti -5.354 -8.921 43.821", "Si -7.282 -1.511 44.077", "Si -0.793 -5.581 43.731", "Si -3.837 -4.792 43.884", "Si -4.284 -2.286 43.886", "Ti -3.200 -8.528 39.697", "Ti -0.054 -9.269 39.560", "Si -1.963 -1.842 39.566", "Si -3.261 -5.883 39.238", "Si -6.224 -5.092 39.356", "Si -6.692 -2.617 39.425", "Ti -2.472 -5.838 41.818", "Ti 0.650 -6.588 41.524", "Si 0.732 -9.174 41.886", "Si -2.423 -3.238 41.534", "Si -5.503 -2.484 41.699", "Si -4.032 -9.973 41.696", "Ti -1.771 -3.172 44.031", "Ti -6.324 -3.931 43.807", "Si -6.328 -6.514 44.047", "Si -1.753 -0.569 43.748", "Si -2.860 -9.793 43.906", "Si -3.324 -7.278 43.886", "Ti -0.106 -5.492 46.222", "Ti -4.654 -6.237 45.981", "Si -4.651 -8.826 46.272", "Si -0.095 -2.902 45.944", "Si -3.111 -2.116 46.107", "Si -1.643 -9.608 46.103", "Ti -7.094 -2.808 48.412", "Ti -3.942 -3.558 48.177", "Si -3.953 -6.146 48.459", "Si -7.087 -0.218 48.140", "Si -0.476 -9.437 48.313", "Si -0.933 -6.926 48.299", "Ti -6.388 -0.124 50.606", "Ti -3.233 -0.875 50.372", "Si -3.256 -3.481 50.661", "Si -4.458 -7.541 50.327", "Si 0.238 -6.755 50.512", "Si -0.220 -4.249 50.505", "Ti -3.743 -7.435 52.744", "Ti -0.620 -8.188 52.558", "Si -2.566 -0.768 52.875", "Si -3.807 -4.862 52.582", "Si -6.751 -4.078 52.733", "Si -7.208 -1.564 52.727", "Ti -3.010 -4.772 55.021", "Ti 0.145 -5.531 54.774", "Si 0.137 -8.117 55.055", "Si -3.002 -2.185 54.740", "Si -6.012 -1.404 54.901", "Si -4.552 -8.899 54.894", "Ti -1.063 -0.485 46.234", "Ti -5.611 -1.239 45.992", "Si -5.621 -3.829 46.265", "Si 0.877 -7.897 45.940", "Si -2.152 -7.116 46.106", "Si -2.609 -4.609 46.092", "Ti -6.131 -7.806 48.413", "Ti -2.978 -8.558 48.180", "Si -4.915 -1.146 48.461", "Si -6.128 -5.220 48.137", "Si -1.442 -4.439 48.309", "Si -1.895 -1.930 48.301", "Ti -5.425 -5.124 50.606", "Ti -2.271 -5.876 50.370", "Si -2.294 -8.483 50.660", "Si -5.421 -2.540 50.328", "Si -0.726 -1.754 50.511", "Si 0.745 -9.249 50.508", "Ti -4.705 -2.434 52.746", "Ti -1.583 -3.188 52.560", "Si -1.603 -5.770 52.873", "Si -2.844 -9.862 52.582", "Si -5.788 -9.079 52.732", "Si -6.245 -6.565 52.726", "Ti -2.047 -9.773 55.021", "Ti -0.817 -0.530 54.774", "Si -0.825 -3.116 55.055", "Si -2.040 -7.186 54.740", "Si -5.050 -6.405 54.901", "Si -5.515 -3.898 54.894"], "doped": ["Si -0.001 -6.665 7.957", "Si -5.775 -5.553 8.717", "Si -5.763 -5.536 11.071", "Si -3.837 -4.423 11.857", "Si -3.827 -4.409 14.214", "Si -1.901 -3.297 15.000", "Si -1.891 -3.283 17.357", "Si -1.926 -3.331 7.957", "Si -0.001 -2.219 8.717", "Si 0.011 -2.202 11.071", "Si -5.762 -1.089 11.858", "Si -5.752 -1.075 14.214", "Si -1.901 -9.964 15.000", "Si -1.892 -9.950 17.357", "Si -3.851 -6.665 7.957", "Si -1.926 -5.553 8.716", "Si -1.914 -5.536 11.070", "Si 0.012 -4.423 11.857", "Si 0.022 -4.409 14.213", "Si -5.751 -3.297 14.999", "Si -5.741 -3.283 17.356", "Si -5.775 -3.331 7.957", "Si -3.851 -2.219 8.717", "Si -3.839 -2.202 11.071", "Si -1.912 -1.089 11.858", "Si -1.903 -1.075 14.215", "Si 1.948 -9.964 15.001", "Si 1.958 -9.950 17.358", "Si 1.924 -9.998 7.957", "Si -3.851 -8.887 8.716", "Si -3.839 -8.870 11.070", "Si -1.913 -7.757 11.857", "Si -1.903 -7.743 14.213", "Si 0.024 -6.630 14.999", "Si 0.034 -6.617 17.355", "Si -1.926 -9.999 7.957", "Si -0.001 -8.887 8.717", "Si 0.011 -8.870 11.071", "Si -5.762 -7.757 11.857", "Si -5.752 -7.744 14.214", "Si -3.826 -6.631 14.999", "Si -3.816 -6.617 17.356", "H -0.001 -6.665 6.462", "H -1.926 -3.330 6.462", "H -3.851 -6.664 6.462", "H -5.775 -3.331 6.462", "H 1.924 -9.999 6.462", "H -1.926 -9.999 6.462", "Si 0.035 -2.170 18.142", "Si 0.045 -2.157 20.499", "Si -5.729 -1.043 21.285", "Si -5.720 -1.029 23.642", "Si -1.868 -9.918 24.426", "Si -1.859 -9.905 26.782", "Si 0.064 -8.795 27.578", "Si 0.070 -8.784 29.938", "Si -5.700 -7.659 30.693", "Si 0.034 -8.837 18.143", "Si 0.044 -8.822 20.501", "Si -5.729 -7.710 21.288", "Si -5.719 -7.696 23.646", "Si -3.795 -6.581 24.434", "Si -3.787 -6.566 26.793", "Si -1.858 -5.452 27.574", "Si -1.850 -5.438 29.932", "Si 0.068 -4.325 30.743", "Si -3.815 -2.170 18.141", "Si -3.806 -2.156 20.498", "Si -1.880 -1.043 21.282", "Si -1.871 -1.030 23.637", "Si 1.978 -9.919 24.425", "Si 0.060 0.095 26.782", "Si -3.787 -8.794 27.559", "Si -3.783 -8.785 29.910", "Si -1.866 -7.665 30.692", "Si -3.814 -8.837 18.144", "Si -3.805 -8.823 20.502", "Si -1.879 -7.709 21.290", "Si -1.869 -7.694 23.649", "Si 0.059 -6.583 24.439", "Si 0.069 -6.568 26.801", "Si -5.706 -5.447 27.590", "Si -5.694 -5.425 29.955", "Si -3.757 -4.314 30.743", "Si -5.740 -5.504 18.141", "Si -5.730 -5.491 20.497", "Si -3.804 -4.378 21.282", "Si -3.794 -4.364 23.638", "Si -1.867 -3.252 24.419", "Si -1.856 -3.239 26.772", "Si 0.067 -2.129 27.561", "Si 0.079 -2.120 29.915", "Si -5.690 -1.013 30.681", "Si -1.890 -5.504 18.142", "Si -1.880 -5.490 20.499", "Si 0.047 -4.378 21.285", "Si 0.058 -4.365 23.642", "Si -5.716 -3.250 24.426", "Si -5.704 -3.235 26.783", "Si -3.774 -2.125 27.564", "Si -3.756 -2.110 29.919", "Si -1.831 -1.009 30.727", "Si -5.696 -7.644 33.041", "Si -3.786 -6.519 33.846", "Si -3.886 -6.533 36.204", "Si -1.883 -5.877 37.210", "Si 0.077 -4.315 33.115", "Si -5.681 -3.202 33.865", "Si -5.714 -3.195 36.230", "Si -3.827 -1.998 37.042", "Si -1.875 -7.660 33.040", "Si 0.051 -6.565 33.810", "Si 0.050 -6.729 36.144", "Si -5.863 -5.448 37.000", "Si -3.735 -4.289 33.115", "Si -1.814 -3.190 33.995", "Si -1.715 -2.846 36.397", "Si 0.270 -1.856 37.156", "Si -5.667 -0.999 33.027", "Si -3.749 0.116 33.800", "Si -1.826 -9.805 36.134", "Si 0.182 -8.881 37.022", "Si -1.800 -0.991 33.092", "Si -7.556 0.138 33.821", "Si -5.530 -9.763 36.155", "Si -3.676 -8.692 37.109", "Ti -4.163 -3.511 39.748", "Ti -1.114 -4.327 39.419", "Si -1.179 -6.945 39.486", "Si -4.216 -0.952 39.203", "Si -7.205 -0.226 39.482", "Si -5.694 -7.753 39.498", "Ti -3.459 -0.919 41.821", "Ti -0.314 -1.658 41.605", "Si -0.289 -4.225 41.865", "Si -1.478 -8.284 41.555", "Si -4.574 -7.516 41.706", "Si -5.016 -5.003 41.675", "Ti -0.829 -8.208 44.038", "Ti -5.369 -8.961 43.821", "Si -7.295 -1.545 44.072", "Si -0.812 -5.617 43.735", "Si -3.847 -4.826 43.892", "Si -4.299 -2.317 43.888", "Ti -3.233 -8.570 39.712", "Ti -0.070 -9.306 39.542", "Si -1.987 -1.881 39.553", "Si -3.377 -5.967 39.317", "Si -6.209 -5.149 39.358", "Si -6.730 -2.680 39.437", "Ti -2.485 -5.890 41.808", "Ti 0.627 -6.629 41.506", "Si 0.710 -9.212 41.880", "Si -2.435 -3.276 41.534", "Si -5.519 -2.527 41.699", "Si -4.054 -10.015 41.695", "Ti -1.786 -3.205 44.033", "Ti -6.338 -3.965 43.810", "Si -6.344 -6.549 44.040", "Si -1.767 -0.610 43.744", "Si -2.878 -9.830 43.901", "Si -3.334 -7.318 43.891", "Ti -0.117 -5.521 46.221", "Ti -4.666 -6.265 45.980", "Si -4.663 -8.853 46.271", "Si -0.107 -2.929 45.944", "Si -3.122 -2.145 46.107", "Si -1.656 -9.637 46.103", "Ti -7.103 -2.830 48.411", "Ti -3.952 -3.580 48.178", "Si -3.960 -6.166 48.458", "Si -7.098 -0.240 48.141", "Si -0.486 -9.458 48.312", "Si -0.943 -6.948 48.301", "Ti -6.393 -0.139 50.606", "Ti -3.240 -0.891 50.371", "Si -3.261 -3.495 50.661", "Si -4.465 -7.557 50.327", "Si 0.233 -6.770 50.512", "Si -0.227 -4.264 50.506", "Ti -3.746 -7.442 52.744", "Ti -0.624 -8.197 52.558", "Si -2.567 -0.774 52.873", "Si -3.811 -4.872 52.583", "Si -6.754 -4.086 52.731", "Si -7.211 -1.572 52.728", "Ti -3.010 -4.772 55.021", "Ti 0.145 -5.531 54.774", "Si 0.137 -8.117 55.055", "Si -3.002 -2.185 54.740", "Si -6.012 -1.404 54.901", "Si -4.552 -8.899 54.894", "Ti -1.076 -0.513 46.232", "Ti -5.624 -1.268 45.993", "Si -5.631 -3.856 46.265", "Si 0.864 -7.926 45.938", "Si -2.163 -7.146 46.108", "Si -2.621 -4.639 46.096", "Ti -6.139 -7.828 48.411", "Ti -2.988 -8.580 48.181", "Si -4.924 -1.167 48.461", "Si -6.138 -5.242 48.138", "Si -1.449 -4.462 48.308", "Si -1.905 -1.951 48.301", "Ti -5.431 -5.138 50.606", "Ti -2.277 -5.892 50.370", "Si -2.299 -8.497 50.660", "Si -5.428 -2.557 50.328", "Si -0.731 -1.769 50.510", "Si 0.739 -9.264 50.508", "Ti -4.708 -2.441 52.745", "Ti -1.588 -3.196 52.561", "Si -1.605 -5.776 52.872", "Si -2.849 -9.871 52.584", "Si -5.789 -9.087 52.731", "Si -6.249 -6.573 52.727", "Ti -2.047 -9.773 55.021", "Ti -0.817 -0.530 54.774", "Si -0.825 -3.116 55.055", "Si -2.040 -7.186 54.740", "Si -5.050 -6.405 54.901", "Si -5.515 -3.898 54.894", "O -1.455 -4.253 37.316"]}, "notes_on_the_results": {"warnings": ["Inside C49-TiSi₂, r²SCAN puts O 0.19 eV lower in place of Si, so the main value from there isn't counted from its lowest site."]}, "run_times": ["r²SCAN relaxation in our DFT code, 40 runs (222 to 223 atoms): 241 to 1,026 s each on 16 vCPUs (AMD EPYC).", "search of the dopant's sites with the learned potential PET-MAD (222 atoms): 1,296 s on 16 vCPUs (Intel Xeon).", "r²SCAN single point in our DFT code, 24 runs (2 to 223 atoms): 3 to 855 s each on 16 vCPUs (AMD EPYC, Intel Xeon).", "HSE06 single point in our DFT code, 5 runs (222 to 223 atoms): 476 to 676 s each on 60 vCPUs (Intel Xeon).", "HSE06 single point in our DFT code, 5 runs (222 to 223 atoms): 317 to 396 s each on 32 vCPUs (AMD EPYC).", "r²SCAN relaxation in our DFT code, 4 runs (444 to 445 atoms): 441 to 681 s each on 32 vCPUs (AMD EPYC).", "r²SCAN single point in our DFT code, 4 runs (444 to 445 atoms): 325 to 665 s each on 32 vCPUs (AMD EPYC).", "r²SCAN band edges of a bulk crystal in our DFT code, 2 runs (2 atoms): 5 s each on 16 vCPUs (AMD EPYC).", "HSE06 band edges of a bulk crystal in our DFT code (2 atoms): 7 s on 16 vCPUs (AMD EPYC)."]}